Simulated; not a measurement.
{"series": "XPS lines: the O vacancy in a stack of SiO₂ on 4H-SiC(11-20), by its depth at interface 1, 4H-SiC(11-20) under SiO₂", "what_changes": "its depth. The atom with the hole differs too, as each member says", "about": "These values are gathered from the members' own records, and the series may have further members that aren't given here. A pair of members is compared in the methods that have both. The methods disagree on it if two put it in opposite orders, each by more than any stated margin, and it's otherwise too close to tell if one is within that margin. Signs are counted likewise. A percentage is null where the mean size is within the margin. Agreement between methods doesn't show that they're right.", "quantities": [{"quantity": "the change that the defect makes in an atom's O 1s binding energy, in eV, with the defect in charge +2", "methods_and_checks": ["XPS binding energies by ΔSCF in VASP 6.6.1, with plane waves to 420 eV and PAW potentials, in the screened hybrid HSE06, the meta-GGA r²SCAN and the GGA PBEsol, each self-consistent. A binding energy is the total energy with one core electron taken from one atom, less the ground state's, with the atoms held. The valence electrons relax about the hole. The hole is spherical and has no spin, and the other core electrons are frozen, so there are no multiplets, spin–orbit splittings, satellites or widths. The structures were relaxed beforehand in our DFT code's HSE06. The runs have the one k-point (¼, ¼, ¼). The electron leaves the cell, and the hole's periodic images are removed by this study's own solution of Komsa and Pasquarello's model, with the layers' calculated optical permittivities. That leaves a lone hole at its nearest interface, with the thick layer on each side going on for ever, and with any layer of under 8.5 Å between them as it is. No layer has free carriers. The defect has the lowest form that a search found near its site, from starts that were built by rule or proposed by learned potentials. It's named as it was built, and its bonds show what it became. Only a few of the added and near atoms have a hole. Most near ones were picked for a bond to an added atom or for the largest change of their potential in our DFT code, so they aren't typical. Each charge has the spin that a search for lower electronic states found in our DFT code, and keeps it with the hole. Of the charges that stayed at the defect, those given are up to three that HSE06 has lowest as the Fermi level crosses the gap of 4H-SiC, with the one at its top, and the neutral one of a bare O vacancy. None under −4 was tried, and those over +4 only for some impurities and added protons. The defect's own images are removed by that model too, with static permittivities, and its cell is lined up with the clean stack at the far atoms. Each binding energy is calculated as a difference from the same line in a gas, and put on an absolute scale by the measured O 1s at 539.9 eV in H₂O (as given in Huang, J. Chem. Theory Comput., 20, 7990, 2024). A shift uses no measured value. The valence edge of 4H-SiC is its bulk's, at the layer's middle in the clean stack, in each functional's own bands, and a crystal's includes spin–orbit coupling. Its distance from this cell's last filled level is our DFT code's, with r²SCAN's for PBEsol. A measurement from the Fermi level is higher by that level's height over the edge. Against measurements, this study's HSE06 values (r²SCAN's at metals) were off on average by 0.32 eV (28.4%) in 55 shifts of atoms at interfaces or defects (with the right sign in 50 of the 51 of 0.3 eV or more), 0.33 eV (12.1%) in 16 shifts between layers (with the right sign in 16 of the 16 of 0.3 eV or more) and 0.42 eV (42% of a typical shift of 1 eV) in 38 lines counted from another element's or from a metal's Fermi level. Our marks are 25% with nine right signs in ten for each of the first two groups, and 0.5 eV for the third. By those, the first misses. Without GeO₂'s values, whose miss led us to change Ge's PAW file, the first group was 0.29 eV (26.6%) off, and the first misses. 49 more measured values have no calculated one. A measured peak's assignment to a bonding is itself often inferred, and some were measured on another shell, as Ga's and Ge's 3d. Of the shifts in the first two groups, O's 12 were 0.50 eV (32.1%) off. As a test of the frozen core, HSE06's shifts between gas molecules were set against all-electron ΔSCF in PySCF: O 1s was, on average over 15 shifts, 0.02 eV (1%) off. Each value is one atom's, in one small model, and atoms of one bonding differ by a few tenths of an eV in a glass. The core is frozen but for the hole."], "members": [{"member": "a vacancy of O (built at O215), 0.6 Å into the amorphous SiO₂ from interface 1: O206, 2.1 Å from the defect's centre, with bonds to one C and one Si", "HSE06": 2.01, "r²SCAN": 1.94}, {"member": "a vacancy of O (built at O216), 2.0 Å into the amorphous SiO₂ from interface 1: O220, 3.6 Å from the defect's centre, with bonds to three Si", "note": "With the defect in charge +2, O220 lies 1.8 Å from its own site in the clean stack.", "HSE06": 3.05, "r²SCAN": 2.96, "PBEsol": 2.8}], "agreement": {"margin": 0.1, "all methods": {"on_each_member's_sign": {"agree": 2, "disagree": 0}, "on_each_pair's_order": {"agree": 1, "disagree": 0}}, "r²SCAN against HSE06": {"on_each_member's_sign": {"agree": 2, "disagree": 0}, "on_each_pair's_order": {"agree": 1, "disagree": 0}, "mean_difference": -0.08, "mean_absolute_difference_as_percent_of_the_mean_size": 3.2, "mean_absolute_difference_in_changes_between_members_as_percent_of_their_mean_size": 1.9}}}, {"quantity": "the change that the defect makes in an atom's O 1s binding energy, in eV, with the defect in charge 0", "methods_and_checks": ["XPS binding energies by ΔSCF in VASP 6.6.1, with plane waves to 420 eV and PAW potentials, in the screened hybrid HSE06, the meta-GGA r²SCAN and the GGA PBEsol, each self-consistent. A binding energy is the total energy with one core electron taken from one atom, less the ground state's, with the atoms held. The valence electrons relax about the hole. The hole is spherical and has no spin, and the other core electrons are frozen, so there are no multiplets, spin–orbit splittings, satellites or widths. The structures were relaxed beforehand in our DFT code's HSE06. The runs have the one k-point (¼, ¼, ¼). The electron leaves the cell, and the hole's periodic images are removed by this study's own solution of Komsa and Pasquarello's model, with the layers' calculated optical permittivities. That leaves a lone hole at its nearest interface, with the thick layer on each side going on for ever, and with any layer of under 8.5 Å between them as it is. No layer has free carriers. The defect has the lowest form that a search found near its site, from starts that were built by rule or proposed by learned potentials. It's named as it was built, and its bonds show what it became. Only a few of the added and near atoms have a hole. Most near ones were picked for a bond to an added atom or for the largest change of their potential in our DFT code, so they aren't typical. Each charge has the spin that a search for lower electronic states found in our DFT code, and keeps it with the hole. Of the charges that stayed at the defect, those given are up to three that HSE06 has lowest as the Fermi level crosses the gap of 4H-SiC, with the one at its top, and the neutral one of a bare O vacancy. None under −4 was tried, and those over +4 only for some impurities and added protons. The defect's own images are removed by that model too, with static permittivities, and its cell is lined up with the clean stack at the far atoms. Each binding energy is calculated as a difference from the same line in a gas, and put on an absolute scale by the measured O 1s at 539.9 eV in H₂O (as given in Huang, J. Chem. Theory Comput., 20, 7990, 2024). A shift uses no measured value. The valence edge of 4H-SiC is its bulk's, at the layer's middle in the clean stack, in each functional's own bands, and a crystal's includes spin–orbit coupling. Its distance from this cell's last filled level is our DFT code's, with r²SCAN's for PBEsol. A measurement from the Fermi level is higher by that level's height over the edge. Against measurements, this study's HSE06 values (r²SCAN's at metals) were off on average by 0.32 eV (28.4%) in 55 shifts of atoms at interfaces or defects (with the right sign in 50 of the 51 of 0.3 eV or more), 0.33 eV (12.1%) in 16 shifts between layers (with the right sign in 16 of the 16 of 0.3 eV or more) and 0.42 eV (42% of a typical shift of 1 eV) in 38 lines counted from another element's or from a metal's Fermi level. Our marks are 25% with nine right signs in ten for each of the first two groups, and 0.5 eV for the third. By those, the first misses. Without GeO₂'s values, whose miss led us to change Ge's PAW file, the first group was 0.29 eV (26.6%) off, and the first misses. 49 more measured values have no calculated one. A measured peak's assignment to a bonding is itself often inferred, and some were measured on another shell, as Ga's and Ge's 3d. Of the shifts in the first two groups, O's 12 were 0.50 eV (32.1%) off. As a test of the frozen core, HSE06's shifts between gas molecules were set against all-electron ΔSCF in PySCF: O 1s was, on average over 15 shifts, 0.02 eV (1%) off. Each value is one atom's, in one small model, and atoms of one bonding differ by a few tenths of an eV in a glass. The core is frozen but for the hole."], "members": [{"member": "a vacancy of O (built at O215), 0.6 Å into the amorphous SiO₂ from interface 1: O206, 2.3 Å from the defect's centre, with bonds to one C and one Si", "HSE06": -0.14, "r²SCAN": -0.14, "PBEsol": -0.13}, {"member": "a vacancy of O (built at O216), 2.0 Å into the amorphous SiO₂ from interface 1: O220, 4.7 Å from the defect's centre, with bonds to two Si", "HSE06": 0.02, "r²SCAN": 0.02, "PBEsol": 0.02}, {"member": "a vacancy of O (built at O210), 3.1 Å into the amorphous SiO₂ from interface 1: O205, 2.6 Å from the defect's centre, with bonds to one C and one Si", "HSE06": -0.21, "r²SCAN": -0.21, "PBEsol": -0.2}, {"member": "a vacancy of O (built at O219), 3.9 Å into the amorphous SiO₂ from interface 1: O238, 2.4 Å from the defect's centre, with bonds to two Si", "HSE06": -0.28, "r²SCAN": -0.29, "PBEsol": -0.28}, {"member": "a vacancy of O (built at O204), 4.4 Å into the amorphous SiO₂ from interface 1: O240, 2.0 Å from the defect's centre, with bonds to two Si", "HSE06": -0.03, "r²SCAN": -0.02, "PBEsol": -0.03}], "agreement": {"margin": 0.1, "all methods": {"on_each_member's_sign": {"agree": 3, "disagree": 0, "too_close_to_tell": 2}, "on_each_pair's_order": {"agree": 6, "disagree": 0, "too_close_to_tell": 4}}, "r²SCAN against HSE06": {"on_each_member's_sign": {"agree": 3, "disagree": 0, "too_close_to_tell": 2}, "on_each_pair's_order": {"agree": 7, "disagree": 0, "too_close_to_tell": 3}, "mean_difference": 0.0, "mean_absolute_difference_as_percent_of_the_mean_size": 2.9, "mean_absolute_difference_in_changes_between_members_as_percent_of_their_mean_size": 5.1}, "PBEsol against HSE06": {"on_each_member's_sign": {"agree": 3, "disagree": 0, "too_close_to_tell": 2}, "on_each_pair's_order": {"agree": 6, "disagree": 0, "too_close_to_tell": 4}, "mean_difference": 0.004, "mean_absolute_difference_as_percent_of_the_mean_size": 2.9, "mean_absolute_difference_in_changes_between_members_as_percent_of_their_mean_size": 3.8}}}, {"quantity": "the change that the defect makes in an atom's Si 2p binding energy, in eV, with the defect in charge 0", "methods_and_checks": ["XPS binding energies by ΔSCF in VASP 6.6.1, with plane waves to 420 eV and PAW potentials, in the screened hybrid HSE06, the meta-GGA r²SCAN and the GGA PBEsol, each self-consistent. A binding energy is the total energy with one core electron taken from one atom, less the ground state's, with the atoms held. The valence electrons relax about the hole. The hole is spherical and has no spin, and the other core electrons are frozen, so there are no multiplets, spin–orbit splittings, satellites or widths. The structures were relaxed beforehand in our DFT code's HSE06. The runs have the one k-point (¼, ¼, ¼). The electron leaves the cell, and the hole's periodic images are removed by this study's own solution of Komsa and Pasquarello's model, with the layers' calculated optical permittivities. That leaves a lone hole at its nearest interface, with the thick layer on each side going on for ever, and with any layer of under 8.5 Å between them as it is. No layer has free carriers. The defect has the lowest form that a search found near its site, from starts that were built by rule or proposed by learned potentials. It's named as it was built, and its bonds show what it became. Only a few of the added and near atoms have a hole. Most near ones were picked for a bond to an added atom or for the largest change of their potential in our DFT code, so they aren't typical. Each charge has the spin that a search for lower electronic states found in our DFT code, and keeps it with the hole. Of the charges that stayed at the defect, those given are up to three that HSE06 has lowest as the Fermi level crosses the gap of 4H-SiC, with the one at its top, and the neutral one of a bare O vacancy. None under −4 was tried, and those over +4 only for some impurities and added protons. The defect's own images are removed by that model too, with static permittivities, and its cell is lined up with the clean stack at the far atoms. Each binding energy is calculated as a difference from the same line in a gas, and put on an absolute scale by the measured Si 2p at 107.3 eV in SiH₄ (as given in Ozaki, arXiv:1607.05544, 2016). A shift uses no measured value. The valence edge of 4H-SiC is its bulk's, at the layer's middle in the clean stack, in each functional's own bands, and a crystal's includes spin–orbit coupling. Its distance from this cell's last filled level is our DFT code's, with r²SCAN's for PBEsol. A measurement from the Fermi level is higher by that level's height over the edge. Against measurements, this study's HSE06 values (r²SCAN's at metals) were off on average by 0.32 eV (28.4%) in 55 shifts of atoms at interfaces or defects (with the right sign in 50 of the 51 of 0.3 eV or more), 0.33 eV (12.1%) in 16 shifts between layers (with the right sign in 16 of the 16 of 0.3 eV or more) and 0.42 eV (42% of a typical shift of 1 eV) in 38 lines counted from another element's or from a metal's Fermi level. Our marks are 25% with nine right signs in ten for each of the first two groups, and 0.5 eV for the third. By those, the first misses. Without GeO₂'s values, whose miss led us to change Ge's PAW file, the first group was 0.29 eV (26.6%) off, and the first misses. 49 more measured values have no calculated one. A measured peak's assignment to a bonding is itself often inferred, and some were measured on another shell, as Ga's and Ge's 3d. Of the shifts in the first two groups, Si's 36 were 0.20 eV (10.8%) off. As a test of the frozen core, HSE06's shifts between gas molecules were set against all-electron ΔSCF in PySCF: Si 2p was, on average over 5 shifts, 0.26 eV (12%) too large. Each value is one atom's, in one small model, and atoms of one bonding differ by a few tenths of an eV in a glass. The core is frozen but for the hole."], "members": [{"member": "a vacancy of O (built at O215), 0.6 Å into the amorphous SiO₂ from interface 1: Si151, 1.5 Å from the defect's centre, with bonds to three C and one Si", "HSE06": -0.62, "r²SCAN": -0.67, "PBEsol": -0.57}, {"member": "a vacancy of O (built at O215), 0.6 Å into the amorphous SiO₂ from interface 1: Si181, 1.3 Å from the defect's centre, with bonds to two O, one C and one Si", "HSE06": -0.63, "r²SCAN": -0.68, "PBEsol": -0.6}, {"member": "a vacancy of O (built at O216), 2.0 Å into the amorphous SiO₂ from interface 1: Si185, 1.6 Å from the defect's centre, with bonds to two O, one C and one Si", "HSE06": -0.76, "r²SCAN": -0.82, "PBEsol": -0.73}, {"member": "a vacancy of O (built at O216), 2.0 Å into the amorphous SiO₂ from interface 1: Si189, 1.4 Å from the defect's centre, with bonds to three O and one Si", "HSE06": -0.83, "r²SCAN": -0.87, "PBEsol": -0.79}, {"member": "a vacancy of O (built at O210), 3.1 Å into the amorphous SiO₂ from interface 1: Si184, 1.1 Å from the defect's centre, with bonds to three O and one Si", "HSE06": -0.65, "r²SCAN": -0.7, "PBEsol": -0.61}, {"member": "a vacancy of O (built at O210), 3.1 Å into the amorphous SiO₂ from interface 1: Si189, 1.5 Å from the defect's centre, with bonds to three O and one Si", "HSE06": -0.61, "r²SCAN": -0.67, "PBEsol": -0.57}, {"member": "a vacancy of O (built at O219), 3.9 Å into the amorphous SiO₂ from interface 1: Si176, 1.4 Å from the defect's centre, with bonds to three O and one Si", "HSE06": -0.53, "r²SCAN": -0.58, "PBEsol": -0.5}, {"member": "a vacancy of O (built at O219), 3.9 Å into the amorphous SiO₂ from interface 1: Si187, 1.3 Å from the defect's centre, with bonds to three O and one Si", "HSE06": -0.57, "r²SCAN": -0.63, "PBEsol": -0.53}, {"member": "a vacancy of O (built at O204), 4.4 Å into the amorphous SiO₂ from interface 1: Si176, 1.3 Å from the defect's centre, with bonds to three O and one Si", "HSE06": -0.47, "r²SCAN": -0.52, "PBEsol": -0.44}, {"member": "a vacancy of O (built at O204), 4.4 Å into the amorphous SiO₂ from interface 1: Si177, 1.3 Å from the defect's centre, with bonds to three O and one Si", "HSE06": -0.49, "r²SCAN": -0.54, "PBEsol": -0.45}], "agreement": {"margin": 0.1, "all methods": {"on_each_member's_sign": {"agree": 10, "disagree": 0}, "on_each_pair's_order": {"agree": 25, "disagree": 0, "too_close_to_tell": 20}}, "r²SCAN against HSE06": {"on_each_member's_sign": {"agree": 10, "disagree": 0}, "on_each_pair's_order": {"agree": 25, "disagree": 0, "too_close_to_tell": 20}, "mean_difference": -0.052, "mean_absolute_difference_as_percent_of_the_mean_size": 8.4, "mean_absolute_difference_in_changes_between_members_as_percent_of_their_mean_size": 5.1}, "PBEsol against HSE06": {"on_each_member's_sign": {"agree": 10, "disagree": 0}, "on_each_pair's_order": {"agree": 25, "disagree": 0, "too_close_to_tell": 20}, "mean_difference": 0.037, "mean_absolute_difference_as_percent_of_the_mean_size": 6.0, "mean_absolute_difference_in_changes_between_members_as_percent_of_their_mean_size": 5.6}}}, {"quantity": "the change that the defect makes in an atom's Si 2p binding energy, in eV, with the defect in charge +2", "methods_and_checks": ["XPS binding energies by ΔSCF in VASP 6.6.1, with plane waves to 420 eV and PAW potentials, in the screened hybrid HSE06, the meta-GGA r²SCAN and the GGA PBEsol, each self-consistent. A binding energy is the total energy with one core electron taken from one atom, less the ground state's, with the atoms held. The valence electrons relax about the hole. The hole is spherical and has no spin, and the other core electrons are frozen, so there are no multiplets, spin–orbit splittings, satellites or widths. The structures were relaxed beforehand in our DFT code's HSE06. The runs have the one k-point (¼, ¼, ¼). The electron leaves the cell, and the hole's periodic images are removed by this study's own solution of Komsa and Pasquarello's model, with the layers' calculated optical permittivities. That leaves a lone hole at its nearest interface, with the thick layer on each side going on for ever, and with any layer of under 8.5 Å between them as it is. No layer has free carriers. The defect has the lowest form that a search found near its site, from starts that were built by rule or proposed by learned potentials. It's named as it was built, and its bonds show what it became. Only a few of the added and near atoms have a hole. Most near ones were picked for a bond to an added atom or for the largest change of their potential in our DFT code, so they aren't typical. Each charge has the spin that a search for lower electronic states found in our DFT code, and keeps it with the hole. Of the charges that stayed at the defect, those given are up to three that HSE06 has lowest as the Fermi level crosses the gap of 4H-SiC, with the one at its top, and the neutral one of a bare O vacancy. None under −4 was tried, and those over +4 only for some impurities and added protons. The defect's own images are removed by that model too, with static permittivities, and its cell is lined up with the clean stack at the far atoms. Each binding energy is calculated as a difference from the same line in a gas, and put on an absolute scale by the measured Si 2p at 107.3 eV in SiH₄ (as given in Ozaki, arXiv:1607.05544, 2016). A shift uses no measured value. The valence edge of 4H-SiC is its bulk's, at the layer's middle in the clean stack, in each functional's own bands, and a crystal's includes spin–orbit coupling. Its distance from this cell's last filled level is our DFT code's, with r²SCAN's for PBEsol. A measurement from the Fermi level is higher by that level's height over the edge. Against measurements, this study's HSE06 values (r²SCAN's at metals) were off on average by 0.32 eV (28.4%) in 55 shifts of atoms at interfaces or defects (with the right sign in 50 of the 51 of 0.3 eV or more), 0.33 eV (12.1%) in 16 shifts between layers (with the right sign in 16 of the 16 of 0.3 eV or more) and 0.42 eV (42% of a typical shift of 1 eV) in 38 lines counted from another element's or from a metal's Fermi level. Our marks are 25% with nine right signs in ten for each of the first two groups, and 0.5 eV for the third. By those, the first misses. Without GeO₂'s values, whose miss led us to change Ge's PAW file, the first group was 0.29 eV (26.6%) off, and the first misses. 49 more measured values have no calculated one. A measured peak's assignment to a bonding is itself often inferred, and some were measured on another shell, as Ga's and Ge's 3d. Of the shifts in the first two groups, Si's 36 were 0.20 eV (10.8%) off. As a test of the frozen core, HSE06's shifts between gas molecules were set against all-electron ΔSCF in PySCF: Si 2p was, on average over 5 shifts, 0.26 eV (12%) too large. Each value is one atom's, in one small model, and atoms of one bonding differ by a few tenths of an eV in a glass. The core is frozen but for the hole."], "members": [{"member": "a vacancy of O (built at O215), 0.6 Å into the amorphous SiO₂ from interface 1: Si181, 2.2 Å from the defect's centre, with bonds to two O, one C and one H", "HSE06": 1.74, "r²SCAN": 1.57}, {"member": "a vacancy of O (built at O216), 2.0 Å into the amorphous SiO₂ from interface 1: Si189, 2.3 Å from the defect's centre, with bonds to four O", "note": "With the defect in charge +2, O220 lies 1.8 Å from its own site in the clean stack.", "HSE06": 2.35}]}]}